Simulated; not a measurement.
{"formula": "TlTcHBr6", "space_group": "P1", "property": "Bader charges", "method": {"name": "r²SCAN+rVV10, with Bader's analysis of the density", "program": "our DFT code", "known_error": "In our tests on over 100 crystals, our DFT code's and VASP's mean charges of an element differed by 0.01 e in the median, and by about 0.3 e at most, in perchlorates, where our DFT code's match a calculation with all the electrons."}, "notes": ["Sites are numbered by element in the order of the structure's list, and are given only where an element's atoms differ by 0.05 e or more.", "A Bader charge is not an oxidation state: in a salt it's usually smaller, and in an alloy it also counts how the atoms share the space.", "Our own script averages the atoms' charges, and gives any maximum of the density on a bond between two like atoms of a non-metal or metalloid to those atoms.", "The values leave out spin–orbit coupling.", "The remaining notes are on the crystal's structure and ground state.", "Without a U, the gap in r²SCAN+rVV10 of a compound with moments on an open d shell can be several times too narrow.", "r²SCAN+rVV10 can choose the wrong magnetic order, or give one to a crystal that really has none."], "caution": "The crystal's structure or ground state is in some doubt; see the notes after the results.", "structure": {"cell": {"a": 6.481, "b": 7.111, "c": 7.404, "alpha": 60.73, "beta": 78.55, "gamma": 63.76}, "sites": [["Tl", "1a", 0, 0, 0], ["Tc", "1a", 0.1886, 0.215, 0.3736], ["H", "1a", 0.6971, 0.1975, 0.3914], ["Br", "1a", 0.4169, 0.8952, 0.6993], ["Br", "1a", 0.4272, 0.4437, 0.2978], ["Br", "1a", 0.4526, 1.002, 0.1754], ["Br", "1a", 0.9077, 0.4376, 0.5564], ["Br", "1a", 0.9424, 0.9735, 0.4783], ["Br", "1a", 0.9561, 0.5153, 0.0457]], "relaxed_in": "r²SCAN+rVV10", "starting_structure": "a calculated one from the Alexandria database"}, "values": {"mean_charges_e": {"Tl": 0.73, "Tc": 1.4, "H": 0.28, "Br": -0.4}, "charges_of_unlike_sites_e": {"Br1": -0.44, "Br2": -0.33, "Br3": -0.46, "Br4": -0.44, "Br5": -0.28, "Br6": -0.46}, "mean_basin_volumes_Å3": {"Tl": 31.7, "Tc": 13.9, "H": 3.5, "Br": 34.3}}, "ground_state": {"method": "r²SCAN+rVV10", "program": "our DFT code", "energy_above_hull_meV_per_atom": 52, "magnetic_order": "antiferromagnetic"}, "notes_on_the_results": {"notes": ["The basins leave out 5% of the cell, where the density is under 0.001 electrons per bohr³.", "The remaining notes are on the crystal's structure and ground state.", "The crystal's relaxation moved far from the starting structure.", "The crystal's strongest bonds, judged by their lengths, formed layers before its relaxation, and now form a three-dimensional network."]}, "run_times": {"this_property": ["Our DFT code, r²SCAN+rVV10 single point with Bader charges (18 atoms, 90 k-points, spin-polarised): 3.0 min on 16 vCPUs (Intel Xeon)."]}}